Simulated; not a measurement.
{"formula": "KMnCr2O8", "space_group": "P-1", "property": "effective masses", "method": {"name": "r²SCAN+U without spin–orbit coupling or phonons, as the bare bands' conductivity masses, averaged over each edge's carriers at 300 K", "program": "The DFT code and BoltzTraP2 26.3.1"}, "notes": ["A carrier's mass is the harmonic mean over directions.", "The distance to the next band is the least at one k-point, among the states within 0.1 eV of the edge.", "The moments are held in their order, which a real crystal may have lost at 300 K. Another order, even of nearly the same energy, can halve or double a heavy mass.", "These masses can depend strongly on the U, and with the same U two codes differed by a quarter in one of our tests. Real carriers in such a crystal may hop as small polarons, which are left out.", "The remaining notes are on the crystal's structure and ground state.", "In our tests on oxides, the gap in r²SCAN with a U missed measured ones by 0.5 eV on average, and was about as often too wide as too narrow.", "r²SCAN+U can choose the wrong magnetic order, or give one to a crystal that really has none."], "caution": "Some of these results are doubtful; see the notes after them.", "structure": {"cell": {"a": 4.98, "b": 5.098, "c": 7.724, "alpha": 83.36, "beta": 85.94, "gamma": 66.71}, "sites": [["K", "1a", 0, 0, 0], ["Mn", "1b", 0, 0, 0.5], ["Cr", "2i", 0.3846, 0.3702, 0.2934], ["O", "2i", 0.2486, 0.7928, 0.6883], ["O", "2i", 0.2224, 0.2311, 0.4499], ["O", "2i", 0.2746, 0.713, 0.3138], ["O", "2i", 0.3046, 0.3291, 0.1048]], "relaxed_in": "r²SCAN+U (U = 1.7 eV on Mn and 1 eV on Cr)", "starting_structure": "a calculated one from the Open Quantum Materials Database"}, "values": {"electron_mass_mₑ": 12, "electron_masses_by_direction_mₑ": {"at 7° from a": 5.7, "at 12° from the normal to the ac plane": 18, "at 11° from c": 46}, "electron_density_of_states_mass_mₑ": 13, "effective_density_of_conduction_states_at_300_K_per_cm3": 1.2e+21, "distance_to_the_next_conduction_band_of_its_spin_eV": 0.57, "hole_mass_mₑ": 6.5, "hole_masses_by_direction_mₑ": {"at 6° from [1−10]": 3.1, "at 6° from the normal to the ab plane": 10, "at 9° from [110]": 23}, "hole_density_of_states_mass_mₑ": 5.3, "effective_density_of_valence_states_at_300_K_per_cm3": 3e+20, "distance_to_the_next_valence_band_of_its_spin_eV": 0.75}, "ground_state": {"method": "r²SCAN+U", "program": "dft", "energy_above_hull_meV_per_atom": 13, "magnetic_order": "antiferromagnetic"}, "notes_on_the_results": {"notes": ["The gap of these bands, 1.35 eV, is well under HSE06's, 2.59, but HSE06 can overstate the gaps of such compounds, so either may be the nearer.", "The magnetic cell is twice as large as the crystal's primitive cell. That folds the bands, so the next band can be the same one, brought from another wavevector."], "on_the_method": {"known_error": "We have no test on magnets or on bands as narrow as its electrons' and holes', whose masses depend strongly on the functional and the U, and whose real carriers often hop as small polarons."}}, "run_times": {"this_property": ["r²SCAN+U single point with band energies, 5 runs (24 atoms, 126 k-points, spin-polarised): from 18 s (bands at 1 k-point) to 1.9 min (bands at 320 k-points) on 16 vCPUs, summing to 5.1 min.", "BoltzTraP2, band interpolation and Boltzmann transport (24 atoms, 4 bands, 342 irreducible k-points): 2 s on 4 vCPUs (AMD EPYC).", "Together these used 82 vCPU-minutes."]}}